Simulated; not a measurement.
{"formula": "Cu2GaAlO4", "space_group": "P-3m1", "property": "point defect", "of": {"defect": "Si on Ga's site"}, "method": {"name": "HSE06 supercell at one k-point, with the atoms held where r²SCAN left them after a search in PBEsol, and corrected for its size", "program": "VASP 6.6.1, with our DFT code for the band gap and the permittivities, and pydefect 0.10.1 for the correction"}, "notes": ["Charges from +1 to −1 were calculated, in a supercell of 96 atoms whose images lie 10.1 Å apart. There, at one mean-value k-point, away from Γ, VASP relaxed ten defect structures with PBEsol, and then, with r²SCAN, the best at each charge that the defect held. A relaxation stops, often at its first step in the second functional, once it is predicted to gain under 4 meV more in the first or 8 meV in the second, and that gain is counted. One that runs out of steps may have up to 50 meV left. The size correction (after Kumagai and Oba) uses a static permittivity of 6.8 to 10.7 by axis.", "Only the nearest neighbours are listed, so longer bonds may be left out.", "The remaining notes are on the crystal's structure and ground state.", "r²SCAN binds monovalent Cu in oxides too weakly against divalent Cu and the metal, by about 0.1 eV for each Cu atom in our test against measurement. So it makes Cu₂O unstable against CuO and Cu, though the real one is stable.", "r²SCAN puts Cu's and Ag's filled d levels too high, so such a compound's gap is typically 0.8 to 1.5 eV too narrow, and can close."], "caution": "Some of these results are doubtful; see the notes after them.", "values": {"host_band_gap_eV": 2.89, "stable_charges": [1, 0], "transition_levels": [{"charges": "+1/0", "above_valence_band_eV": 2.8, "below_conduction_band_eV": 0.09, "kind": "shallow donor"}]}, "structure": {"cell": {"a": 2.905, "c": 11.375}, "sites": [["Cu", "2d", "1/3", "2/3", 0.2534], ["Ga", "1a", 0, 0, 0], ["Al", "1b", 0, 0, 0.5], ["O", "2d", "1/3", "2/3", 0.0905], ["O", "2d", "1/3", "2/3", 0.4167]], "relaxed_in": "r²SCAN", "starting_structure": "a calculated one from the Open Quantum Materials Database"}, "ground_state": {"method": "r²SCAN", "program": "our DFT code", "energy_above_hull_meV_per_atom": 10, "magnetic_order": "none"}, "notes_on_the_results": {"notes": ["VASP then ran HSE06 on two of the defect's structures and on the perfect cell, with the atoms held. Those are the states that were stable in r²SCAN or might become so, and the hybrid hasn't tested any other charge. The valence-band top is the perfect cell's highest level, moved by r²SCAN's step from its k-point to the true top, and the gap of 2.9 eV is HSE06's by our DFT code.", "As the Fermi level rises through the gap, the defect's charge goes from +1 to 0. (+1/0) is shallow: no deeper state of its electron was found, and a hydrogen-like model with a calculated band mass of 0.57 free-electron masses binds it by roughly 0.091 eV. No negative state was found to be stable in the gap.", "Counting from the valence-band top, the study from r²SCAN's energies, in the same gap, has (+1/0) shallow, about 0.091 eV from the conduction-band bottom by a hydrogen-like model.", "At a charge of +1, it has 6 O at 1.81 Å, where Ga had 6 O at 1.97 Å.", "In HSE06 some of the charge is in a band at a charge of 0, so that state is left out.", "At a charge of −1 the extra electrons spread widely from each of the search's usual starting structures that settled in PBEsol, whose conduction band lies too low. So three distorted starting structures were relaxed again at a k-point where that band lies 0.70 eV higher. The lowest structure that kept those electrons localised was relaxed in r²SCAN at the usual k-point, and kept them there too.", "These further numbers aren't settled. A state at a charge of 0 isn't counted, since some of the charge is in a band. If it is counted, then by HSE06's own states, at +1 and 0, (+1/0) lies 0.04 eV below the conduction-band bottom. The energy of so spread an electron depends on the cell. At its one k-point, the perfect crystal's lowest empty level lies 0.43 eV above the conduction-band bottom, and the electron gains up to 0.13 eV by exchange with itself.", "A shallow level's depth isn't the hybrid's own, since the model takes its mass and permittivity from the study in r²SCAN. HSE06 often makes so wide a gap too narrow, by a few tenths of an eV or, in the widest, by over 2 eV, so levels may lie further from one edge or both than is given, and one just inside the true gap may be missed."], "on_the_method": {"known_error": "Twenty donors' levels were 0.13 eV from measured ones on average, but the eight deeper than 0.1 eV were 0.3 off and the worst 1.2."}}, "run_times": {"this_property": ["Our DFT code, r²SCAN single point (8 atoms, 128 k-points): 5 s on 4 vCPUs (AMD EPYC).", "Our DFT code, HSE06 single point with band energies (8 atoms, 128 k-points, bands at 3 k-points): 24 s on 16 vCPUs (AMD EPYC).", "Our DFT code, r²SCAN single point with band energies (8 atoms, 300 k-points, bands at 4 k-points): 7 s on 4 vCPUs (AMD EPYC).", "Our DFT code, r²SCAN DFPT Γ-point phonons, permittivity and Born charges with their ground state (8 atoms, 225 k-points, further k-points of its own for the field's response): 20 s on 16 vCPUs (AMD EPYC).", "pydefect, finite-size charge corrections, 11 runs: 2 to 3 s each on 4 vCPUs (AMD EPYC), summing to 30 s.", "Its runs, timed or not, include those on the perfect crystal, and the semilocal search for the defect's structures."]}}